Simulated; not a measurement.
{"formula": "Ba2AlGeP", "space_group": "P2_1/m", "property": "electric field gradients and quadrupole couplings", "method": {"name": "r²SCAN+rVV10", "program": "dft", "known_error": "In our tests on 74 crystals, 83 quadrupole couplings of various elements lay typically 10% from the measured ones, and within 25% four times in five, though small ones can be far off."}, "notes": ["The gradients are for atoms at rest. Vzz is the tensor's principal value of largest size. A coupling is the size of eQVzz/h, for the isotope's tabulated quadrupole moment Q (Stone, IAEA, INDC(NDS)-0833, 2021). A site's number counts its element's sites in the structure's order."], "caution": "Some of these results are doubtful; see the notes after them.", "structure": {"cell": {"a": 7.861, "b": 4.367, "c": 9.883, "beta": 107.35}, "sites": [["Ba", "2e", 0.1892, 0.25, 0.4061], ["Ba", "2e", 0.2298, 0.25, 0.9568], ["Al", "2e", 0.5168, 0.25, 0.7373], ["Ge", "2e", 0.6591, 0.25, 0.2999], ["P", "2e", 0.8207, 0.25, 0.8242]], "relaxed_in": "r²SCAN+rVV10", "starting_structure": "a calculated one from the Alexandria database"}, "values": {"sites": {"Ba1": {"Vzz_1e21_V_per_m2": 10.7, "asymmetry": 0.48, "isotope": "137Ba", "quadrupole_coupling_size_MHz": 61.0, "highest_NQR_line_MHz": 31.7}, "Ba2": {"Vzz_1e21_V_per_m2": -5.35, "asymmetry": 0.33, "isotope": "137Ba", "quadrupole_coupling_size_MHz": 30.5, "highest_NQR_line_MHz": 15.5}, "Al": {"Vzz_1e21_V_per_m2": 4.42, "asymmetry": 0.37, "Vzz_axis": "along c", "isotope": "27Al", "quadrupole_coupling_size_MHz": 15.7, "highest_NQR_line_MHz": 4.58}, "Ge": {"Vzz_1e21_V_per_m2": 2.12, "asymmetry": 0.84, "isotope": "73Ge", "quadrupole_coupling_size_MHz": 10.1, "highest_NQR_line_MHz": 1.57}, "P": {"Vzz_1e21_V_per_m2": -3.45, "asymmetry": 0.33}}}, "ground_state": {"method": "r²SCAN+rVV10", "program": "dft", "energy_above_hull_meV_per_atom": 50, "magnetic_order": "none"}, "notes_on_the_results": {"notes": ["By Löwdin's projections, Al's p orbital along the axis of Vzz holds 0.59 electrons, and the two across it 0.68 each on average. These counts move charge from anions to cations, so they compare only between sites with like neighbours, and to about 0.03 electron. In our tests an imbalance of under 0.2 electron followed the gradient poorly.", "Where the asymmetry is near 1, Vzz's sign and axis say little.", "The remaining notes are on the crystal's structure and ground state.", "In r²SCAN+rVV10, a gap as narrow as this crystal's is often half the real one, or less."]}, "run_times": {"this_property": ["r²SCAN+rVV10 single point with electric field gradients (10 atoms, 120 k-points): 6 s on 16 vCPUs (AMD EPYC).", "r²SCAN+rVV10 single point (10 atoms, 120 k-points): 10 s on 16 vCPUs (AMD EPYC).", "Together these used 4.3 vCPU-minutes."]}}